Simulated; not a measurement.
{"formula": "LaNbO4", "space_group": "Cmc2_1", "property": "spin–orbit splittings at the band edges", "method": {"name": "r²SCAN with spin–orbit coupling", "program": "dft", "known_error": "In our tests on 11 semiconductors with no atom heavier than tellurium, r²SCAN's split-off energies were typically 5% under the measured ones (in Carrier and Wei, arXiv:cond-mat/0403409), while its gaps are usually too narrow, and its spin splittings have had only one test against measurement (Sakano et al., arXiv:1205.3005)."}, "notes": ["The bands, and so the gap, were made self-consistent with spin–orbit coupling, with no atom moved.", "Coordinates of k are in the reciprocal axes of the conventional cell.", "The remaining notes are on the crystal's structure and ground state.", "In a wide-gap oxide of Ti, V, Nb, Ta, Mo or W, the gap in r²SCAN is typically 0 to 15% below the measured edge of absorption, by our tests."], "caution": "The crystal's structure or ground state is in some doubt; see the notes after the results.", "structure": {"cell": {"a": 3.947, "b": 14.639, "c": 5.682}, "sites": [["La", "4a", 0, 0.1702, 0], ["Nb", "4a", 0, 0.4148, 0.0497], ["O", "4a", 0, 0.0861, 0.5923], ["O", "4a", 0, 0.2998, 0.2585], ["O", "4a", 0, 0.3377, 0.7868], ["O", "4a", 0, 0.4682, 0.4037]], "relaxed_in": "r²SCAN", "starting_structure": "a calculated one from the Alexandria database"}, "values": {"r²SCAN_gap_without_the_coupling_eV": 3.43, "r²SCAN_gap_with_the_coupling_eV": 3.42, "valence_top_at": "near k = (0.5, 0.5, 0.33)", "conduction_bottom_at": "near k = (0.01, 0.95, 0.44)", "valence_spin_splitting_meV": 17, "conduction_spin_splitting_meV": 2}, "measured": ["Measured on LaNbO4 (monoclinic fergusonite, C2/c): band gap 4.35 eV (powder, UV-vis diffuse reflectance).", "Measured on LaNbO4 (C2/c): optical gap 4.35 eV (from a fit that allows for excitons, at an unstated temperature, by diffuse reflectance, on a powder)."], "ground_state": {"method": "r²SCAN", "program": "dft", "energy_above_hull_meV_per_atom": 33, "magnetic_order": "none"}, "notes_on_the_results": {"notes": ["Without the coupling, neither edge is a threefold level that lies clear of the other bands, so no split-off energy is given.", "Spins at the valence edge: the band's two branches lie 17 meV apart. The edge lies 0.184 Å⁻¹ from the zone-boundary point k = (0.5, 0.5, 0.5), where time reversal makes them meet, and 42 meV higher than the band there. That is more than the splitting, so the edge has been moved by something else, and no linear coefficient describes it. Close to that point the band's branches part by 2αk, with α of 0.43 eV Å along [0 0 1] and next to nothing across it, which doesn't count as the edge's.", "Spins at the conduction edge: the band's two branches lie 2.2 meV apart. The edge lies 0.074 Å⁻¹ from the zone-boundary point k = (0, 1, 0.5), where time reversal makes them meet, and 8.9 meV lower than the band there. That is more than the splitting, so the edge has been moved by something else, and no linear coefficient describes it.", "The remaining notes are on the crystal's structure and ground state.", "The crystal lies 33 meV per atom above another structure of this formula, a measured one (COD 1525401) in space group C2/c."]}, "run_times": {"this_property": ["r²SCAN+SOC single point with band energies (12 atoms, 60 k-points, with a search for the band edges over many further k-points): 30 s on 16 vCPUs (AMD EPYC)."]}}